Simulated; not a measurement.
{"formula": "GdFeO3", "space_group": "Pnma", "property": "relaxed structure and ground state", "method": {"name": "r²SCAN+D4", "program": "dft", "in_general": "The crystal is relaxed with density functional theory in a plane-wave PAW code, using r²SCAN+D4, with spin. That is r²SCAN, a meta-GGA functional, with the D4 correction for dispersion forces. DFT starts from a learned potential's guess (PET-MAD or PET-OMat) where that lies near the starting structure, and from the starting structure too where the guess goes far. A few collinear magnetic orders are tried wherever a moment survives, and the relaxation keeps the starting symmetry unless such an order lowers it. All this is at 0 K, for perfectly ordered crystals, without zero-point energy, spin–orbit coupling or a Hubbard U. D4 adds an attraction between pairs of atoms, whose strength goes by their elements, their numbers of neighbours and their estimated charges, and a term for triples. For many elements the pairs' strength can change abruptly with the number of neighbours, which put steps of up to 40 meV per atom in the energies of their measured crystals as we scaled the cells. Such steps turned up with Be, Na, Mg, K, Ca, Cr, Mn, Fe, Co, Ni, Rb, Sr, Tc, Ru, Pd, In, Sn, Cs, Ba, Eu, Re, Os, Tl and Pb, though seldom with some of them. Smaller ones, of up to about 7 meV per atom, also turned up with some of the other elements, most often Mo and W."}, "notes": ["The dispersion term of r²SCAN+D4 can change abruptly with an atom's number of neighbours. As we scaled measured crystals' cells, this put steps of up to 39 meV per atom in the energies of some with Fe. We didn't check this crystal or its elements' references for such a step. One could make its cell and energy wrong."], "structure": {"cell": {"a": 5.605, "b": 7.64, "c": 5.321}, "sites": [["Gd", "4c", 0.065, 0.25, 0.4831], ["Fe", "4a", 0, 0, 0], ["O", "4c", 0.4668, 0.25, 0.6026], ["O", "8d", 0.1984, 0.5532, 0.6965]], "relaxed_in": "r²SCAN+D4", "starting_structure": "a measured one from the Crystallography Open Database", "before_relaxation": {"space_group": "Pnma", "cell": {"a": 5.609, "b": 7.669, "c": 5.349}, "sites": [["Gd", "4c", 0.0629, 0.25, 0.4846], ["Fe", "4a", 0, 0, 0], ["O", "4c", 0.4569, 0.25, 0.6116], ["O", "8d", 0.1979, 0.5521, 0.696]]}}, "values": {"volume_Å3_per_atom": 11.39, "density_g_per_cm3": 7.61, "formation_energy_eV_per_atom": -2.807, "band_gap_eV": 1.66, "least_direct_gap_eV": 1.66, "magnetic_order": "antiferromagnetic", "net_spin_moment_μB_per_formula_unit": 0.0, "largest_atomic_spin_moment_μB": 6.85}, "measured": ["Measured at an unlisted temperature: a = 5.609 Å, b = 7.669 Å and c = 5.349 Å (Blasco et al., Journal of Solid State Chemistry 179, 898, 2006; COD 1528359). The relaxed volume is 1.0% smaller. In the measured cell, the relaxed fractional coordinates put every atom within 0.08 Å of its measured place."], "notes_on_the_results": {"notes": ["Relaxed GdFeO₃: space group Pnma, 20 atoms in the primitive cell, 11.39 Å³ per atom, 7.61 g/cm³", "Neighbours: Gd has 8 O at 2.27 to 2.69 Å [1 more O at 3.17 Å]. Fe has 6 O (4 at 2.00 and 2 at 2.03 Å) [FeO₆ octahedron]. O1 has 2 Fe at 2.00 Å (146° apart) and 2 Gd at 2.27 and 2.34 Å. O2 has 2 Fe at 2.00 and 2.03 Å (147° apart) and 3 Gd (1 at 2.31, 1 at 2.52 and 1 at 2.69 Å). The shortest Gd–Fe distance is 3.10 Å, Gd–Gd 3.74 Å and Fe–Fe 3.82 Å.", "Formation energy: −2.807 eV per atom, from ferromagnetic hcp Gd (space group P6_3/mmc), ferromagnetic bcc Fe (space group Im-3m) and O₂ molecules.", "Magnetism: undecided, since the lowest states are too close to rank with confidence. One has a net moment of 3.5 μB per formula unit, and the results here are for another, which is antiferromagnetic, with no net moment. Fe spins are opposed in all of the Fe–Fe pairs at 3.82 Å and in all at 3.86 Å. Gd spins are opposed in all of the Gd–Gd pairs at 3.74 Å and in all at 3.89 Å. The spins form (011) layers 1.2 Å apart, two up and two down. The pairs of Fe spins that O bridges at over 140° are Fe–O–Fe at 3.82 Å (146°) and 3.86 Å (147°), all opposed. The moments within atomic spheres, whose radii are about 0.4 of each atom's shortest bond and so grow with it, are Gd ±6.85, Fe ±3.79 μB.", "This is the lowest state found from 37 collinear starts. On the structure relaxed from parallel spins, rougher runs with fewer k-points give the states these energies in meV per Gd or Fe atom, by the share of pairs that are opposed: this order (all of Fe–Fe at 3.84 Å, all at 3.88 Å, all of Gd–Gd at 3.76 Å and all at 3.91 Å), −148; all of Fe–Fe at 3.84 Å, all at 3.88 Å, all of Gd–Gd at 3.76 Å and none at 3.91 Å, −148; all of Fe–Fe at 3.84 Å, all at 3.88 Å, half of Gd–Gd at 3.76 Å and half at 3.91 Å, −147; Fe opposed to Gd, −16.6; parallel, 0. With each relaxed and with the full k-points, this state lies 153 meV per Gd or Fe atom below parallel spins. The list leaves out further states, from −147 up. In the list, the state at 0 is a metal.", "Band gap (r²SCAN+D4): 1.66 eV, direct, at the zone-boundary point k = (0, 0.5, 0.5). Here k is in the reciprocal axes of the conventional cell."]}, "run_times": {"this_calculation": ["r²SCAN+D4 single point, 7 runs (20 atoms, spin-polarised): from 38 s (96 k-points, light settings) to 77 s (90 k-points, light settings) on 4 vCPUs, summing to 6.2 min.", "r²SCAN+D4 single point, 36 runs (spin-polarised): from 13 s (20 atoms, 90 k-points, light settings) to 4.0 min (20 atoms, 180 k-points) on 16 vCPUs, summing to 26 min.", "r²SCAN+D4 relaxation, 3 runs (20 atoms, spin-polarised): from 77 s (180 k-points, 6 steps) to 4.3 min (36 k-points, 8 steps) on 16 vCPUs (AMD EPYC), summing to 8.3 min.", "r²SCAN+D4 single point with band energies, 2 runs (20 atoms, 180 k-points, spin-polarised): 71 s (bands at 35 k-points) and 87 s (bands at 102 k-points) on 16 vCPUs (AMD EPYC).", "Together these used 10 vCPU-hours."]}}